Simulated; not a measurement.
{"formula": "Ag2BiInS4", "space_group": "Pmn2_1", "property": "orbital make-up of the electronic states", "method": {"name": "r²SCAN+rVV10, with Löwdin's projections of the states", "program": "our DFT code", "known_error": "In our tests on 61 crystals, our DFT code and VASP agreed within 0.05 eV on a centre and 1 point on a share nine times in ten, but another choice of orbitals often changes a share by 10 to 60% of itself, and typically moves a centre by 0.1 eV, or by 0.3 for an early metal's d and 0.7 for a metal's p."}, "notes": ["Our DFT code projects the states on free atoms' orbitals, made orthogonal by Löwdin's method, and our own script averages over energy, so counts and shares are approximate.", "A shell's centre is the mean energy of the middle 80% of its filled states, over all its element's atoms, and its marks are the means around their 10% and 90% points. Its count includes its share of the bonds, so a formally empty shell has one too.", "Energies are from the valence-band top, and states are counted down to −12 eV, or −17 for Bi 6s, Bi 6p, In 5s, In 5p and S 3p. A shell may have gaps between its marks, so its centre is a mean and needn't be a level. Weight in a distant band can pull a mark far out, and the centre too.", "The shares of the highest filled and the lowest empty state are means over any states that are degenerate with them. Those within 0.3 eV can differ, since a flatter band nearby can outweigh that state.", "The rest of the states lies in shells that aren't named, such as most elements' outer s, or in no orbital, as between the atoms. Most metals' empty p shells aren't projected on, so their neighbours' counts and shares take in part of that weight.", "These states are calculated without spin–orbit coupling, which would split Bi 6p and In 5p.", "The remaining notes are on the crystal's structure and ground state.", "r²SCAN+rVV10 puts Cu's and Ag's filled d levels too high, so such a compound's gap is typically 0.6 to 1.1 eV too narrow, and can close.", "With spin–orbit coupling a gap in r²SCAN+rVV10 is usually too narrow, so it needn't be nearer the real one than the gap without."], "values": {"filled_shells": {"Ag 4d": {"electrons_per_atom": 9.8, "centre_eV": -2.92, "lower_mark_eV": -4.2, "upper_mark_eV": -1.1}, "Bi 6s": {"electrons_per_atom": 1.9, "centre_eV": -10.45, "lower_mark_eV": -13.8, "upper_mark_eV": -3.9}, "Bi 6p": {"electrons_per_atom": 2.2, "centre_eV": null, "lower_mark_eV": null, "upper_mark_eV": -1.3}, "In 5s": {"electrons_per_atom": 0.9, "centre_eV": -6.85, "lower_mark_eV": -13.3, "upper_mark_eV": -3.1}, "In 5p": {"electrons_per_atom": 1.6, "centre_eV": null, "lower_mark_eV": null, "upper_mark_eV": -1.2}, "S 3p": {"electrons_per_atom": 4.8, "centre_eV": -2.75, "lower_mark_eV": -5.0, "upper_mark_eV": -0.5}}, "shares_within_0.3_eV_of_the_valence_band_top_percent": {"S 3p": 67, "Ag 4d": 25, "Bi 6p": 3, "Bi 6s": 1, "In 5p": 1, "the rest": 3}, "shares_within_0.3_eV_of_the_conduction_band_bottom_percent": {"Bi 6p": 49, "S 3p": 20, "In 5s": 8, "In 5p": 5, "Ag 4d": 2, "Bi 6s": 1, "the rest": 15}, "shares_of_the_highest_filled_state_percent": {"S 3p": 69, "Ag 4d": 28, "the rest": 2}, "shares_of_the_lowest_empty_state_percent": {"Bi 6p": 50, "S 3p": 17, "In 5s": 8, "In 5p": 5, "Ag 4d": 2, "Bi 6s": 1, "the rest": 16}}, "structure": {"cell": {"a": 9.318, "b": 6.651, "c": 6.427}, "sites": [["Ag", "4b", 0.2557, 0.1907, 0], ["Bi", "2a", 0, 0.2741, 0.4865], ["In", "2a", 0, 0.6592, 1.0076], ["S", "2a", 0, 0.3036, 0.8916], ["S", "2a", 0, 0.6571, 0.3984], ["S", "4b", 0.2211, 0.8192, 0.8943]], "relaxed_in": "r²SCAN+rVV10", "starting_structure": "a calculated one from the Alexandria database"}, "ground_state": {"method": "r²SCAN+rVV10", "program": "our DFT code", "energy_above_hull_meV_per_atom": 76, "magnetic_order": "none"}, "notes_on_the_results": {"notes": ["Part of Bi 6p lies far down, among the s bands, which pull its lower mark down to −11.2 eV, and can pull its centre too, which comes out at −4.27 eV, so neither is given as a value.", "Part of In 5p lies far down, among the s bands, which pull its lower mark down to −13.1 eV, and can pull its centre too, which comes out at −6.03 eV, so neither is given as a value."]}, "run_times": {"this_property": ["Our DFT code, r²SCAN+rVV10 single point with density of states (16 atoms, 48 k-points, 486-point k-mesh for the density of states): 48 s on 16 vCPUs (AMD EPYC)."]}}